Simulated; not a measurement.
{"formula": "TlCaBiF6", "space_group": "P-31c", "property": "orbital make-up of the electronic states", "method": {"name": "r²SCAN, with Löwdin's projections of the states", "program": "our DFT code", "known_error": "In our tests on 61 crystals, our DFT code and VASP agreed within 0.05 eV on a centre and 1 point on a share nine times in ten, but another choice of orbitals often changes a share by 10 to 60% of itself, and typically moves a centre by 0.1 eV, or by 0.3 for an early metal's d and 0.7 for a metal's p."}, "notes": ["Our DFT code projects the states on free atoms' orbitals, made orthogonal by Löwdin's method, and our own script averages over energy, so counts and shares are approximate.", "A shell's centre is the mean energy of the middle 80% of its filled states, over all its element's atoms, and its marks are the means around their 10% and 90% points. Its count includes its share of the bonds, so a formally empty shell has one too.", "What a shell has below the lowest energy that is counted, as in the 2s bands of N, O and F, is left out, so its count can be short.", "Energies are from the valence-band top, and states are counted down to −12 eV, or −17 for Tl 6s and Bi 6s. A shell may have gaps between its marks, so its centre is a mean and needn't be a level. Weight in a distant band can pull a mark far out, and the centre too.", "The shares of the highest filled and the lowest empty state are means over any states that are degenerate with them. Those within 0.3 eV can differ, since a flatter band nearby can outweigh that state.", "The rest of the states lies in shells that aren't named, such as most elements' outer s, or in no orbital, as between the atoms. Most metals' empty p shells aren't projected on, so their neighbours' counts and shares take in part of that weight.", "The empty d shell of Ca is projected on for the shares, and not for the counts.", "The d shell of Ca is wide enough to take in part of the neighbours' states, so its weight in the filled states can be too high.", "These states are calculated without spin–orbit coupling, which would split Bi 6p and Tl 6p.", "The remaining notes are on the crystal's structure and ground state.", "Without spin–orbit coupling, the gap in r²SCAN of a compound of Pb, Bi or Po can be far wider than the real one, as it is in PbTe and Bi₂Te₃.", "With spin–orbit coupling a gap in r²SCAN is usually too narrow, so it needn't be nearer the real one than the gap without."], "structure": {"cell": {"a": 6.23, "c": 10.819}, "sites": [["Tl", "2b", 0, 0, 0], ["Ca", "2c", "1/3", "2/3", 0.25], ["Bi", "2d", "2/3", "1/3", 0.25], ["F", "12i", -0.001, 0.3746, 0.6438]], "relaxed_in": "r²SCAN", "starting_structure": "a calculated one from the Alexandria database"}, "values": {"filled_shells": {"Tl 6s": {"electrons_per_atom": 1.9, "centre_eV": -1.98, "lower_mark_eV": -4.4, "upper_mark_eV": -0.4}, "Tl 6p": {"electrons_per_atom": 0.3, "centre_eV": -3.07, "lower_mark_eV": -4.1, "upper_mark_eV": -1.9}, "Bi 6s": {"electrons_per_atom": 1.9, "centre_eV": -7.57, "lower_mark_eV": -9.3, "upper_mark_eV": -0.5}, "Bi 6p": {"electrons_per_atom": 1.0, "centre_eV": -4.2, "lower_mark_eV": -4.5, "upper_mark_eV": -3.6}, "F 2p": {"electrons_per_atom": 5.7, "centre_eV": -2.93, "lower_mark_eV": -4.2, "upper_mark_eV": -1.9}}, "shares_within_0.3_eV_of_the_valence_band_top_percent": {"F 2p": 55, "Tl 6s": 27, "Bi 6s": 15, "Ca 3d": 1, "the rest": 1}, "shares_within_0.3_eV_of_the_conduction_band_bottom_percent": {"Bi 6p": 54, "Tl 6p": 22, "F 2p": 12, "Ca 3d": 3, "the rest": 9}, "shares_of_the_highest_filled_state_percent": {"F 2p": 56, "Tl 6s": 27, "Bi 6s": 16, "Ca 3d": 1, "the rest": 1}, "shares_of_the_lowest_empty_state_percent": {"Bi 6p": 47, "Tl 6p": 26, "F 2p": 10, "Ca 3d": 5, "the rest": 12}}, "ground_state": {"method": "r²SCAN", "program": "our DFT code", "energy_above_hull_meV_per_atom": 118, "magnetic_order": "none"}, "run_times": {"this_property": ["Our DFT code, r²SCAN single point with density of states, 2 runs (18 atoms, 75 k-points, 605-point k-mesh for the density of states): 22 s each on 16 vCPUs (Intel Xeon).", "Of these, the runs added for the analysis of the shells (methods run: r²SCAN) used 5.9 vCPU-minutes.", "Of these, the runs added for the analysis of the band edges (methods run: r²SCAN) used 5.9 vCPU-minutes.", "A calculation may also rest on runs that weren't added for it."]}}